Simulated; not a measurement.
{"formula": "C9H5N3S", "space_group": "P-1", "property": "refractive index and optical absorption", "method": {"name": "r²SCAN+rVV10 by independent particles, moved to HSE06's gap, without excitons, local fields, phonons or spin–orbit coupling", "program": "dft", "known_error": "In our tests on three crystals of molecules or rare-gas atoms the refractive index was 6 to 9% too high, partly because their relaxed cells are denser than the measured ones."}, "notes": ["Local fields, which are strong in a molecule or a molecular ion, would lower the index most along its bonds, and can halve the birefringence.", "The onsets rest on HSE06's gap, which is too narrow in such crystals, and leave out excitons, which lower a real edge and so take back much of that error, or reverse it. In our two tests, that gap lay 0.3 and 0.4 eV above the measured edge of absorption.", "Coordinates of k are in the reciprocal axes of the conventional cell.", "The remaining notes are on the crystal's structure and ground state.", "In a crystal of molecules, the gap in r²SCAN+rVV10 was typically 35 to 45% narrower than by G₀W₀ in our tests."], "structure": {"cell": {"a": 6.747, "b": 7.408, "c": 8.592, "alpha": 102.68, "beta": 100.8, "gamma": 107.22}, "sites": [["C", "2i", 0.0162, 0.4976, 0.1975], ["C", "2i", 0.0321, 0.9189, 0.7072], ["C", "2i", 0.054, 0.722, 0.4565], ["C", "2i", 0.1491, 0.6385, 0.3413], ["C", "2i", 0.1645, 0.8653, 0.6115], ["C", "2i", 0.1742, 0.3444, 0.582], ["C", "2i", 0.293, 0.4907, 0.7343], ["C", "2i", 0.3865, 0.9651, 0.6924], ["C", "2i", 0.4193, 0.0899, 0.8453], ["H", "2i", 0.084, 0.4291, 0.1063], ["H", "2i", 0.3231, 0.6807, 0.3684], ["H", "2i", 0.4683, 0.5449, 0.7634], ["H", "2i", 0.4291, 0.8145, 0.0649], ["H", "2i", 0.5171, 0.9429, 0.6441], ["N", "2i", 0.1845, 0.1483, 0.3368], ["N", "2i", 0.2024, 0.5671, 0.8414], ["N", "2i", 0.2878, 0.2778, 0.4808], ["S", "2i", 0.1845, 0.089, 0.8965]], "relaxed_in": "r²SCAN+rVV10", "starting_structure": "a measured one from the Crystallography Open Database"}, "values": {"refractive_index_at_long_wavelengths": 2.0, "electronic_permittivity": 3.98, "refractive_index_at_589_nm": 2.11, "refractive_index_at_589_nm_by_polarisation": {"at 26° from b": 1.57, "at 12° from a": 2.13, "at 47° from c": 2.52}, "birefringence_at_long_wavelengths": 0.771, "birefringence_at_589_nm": 0.947, "abbe_number": 10, "onset_of_direct_absorption_at_1_per_μm_eV": 3.38, "onset_above_band_gap_eV": 0.15, "onset_of_direct_absorption_at_10_per_μm_eV": 3.47, "direct_absorption_at_589_nm_per_μm": 0, "efficiency_of_an_ideal_solar_cell_0.5_μm_thick_by_direct_absorption_percent": 1.8}, "ground_state": {"method": "r²SCAN+rVV10", "program": "dft", "energy_above_hull_meV_per_atom": 299, "magnetic_order": "none"}, "notes_on_the_results": {"notes": ["Every transition is moved up by 0.82 eV, which makes the least direct gap 3.33 eV, as in HSE06. The band gap in HSE06 is 3.23 eV, and without phonons nothing is absorbed between the two.", "The transition across r²SCAN+rVV10's least direct gap, at the zone-boundary point k = (−0.5, 0.5, 0.5), is weak: its Kane energy 2|p|²/m is 0.06 eV, as a mean over polarisations. The first transition at that point whose mean Kane energy is 1 eV or more lies 0.20 eV higher.", "Some polarisation reaches 1 per μm at 3.35 eV, and at 3.57 eV all of them do, a spread of 0.22 eV. The first polarisation lies nearly perpendicular to the ab plane and the last at 32° from b, 86° apart.", "Up to 10 eV, the mean ε₂, smoothed by 0.1 eV, has 7 peaks, of which the lowest in energy and the most prominent are 5.1 at 3.6 eV, 4.1 at 4.2 eV, 6.3 at 5.3 eV and 2.7 at 6.2 eV.", "The remaining notes are on the crystal's structure and ground state.", "Its volume ends 6% smaller than in the measured structure from which it began. The calculation leaves out thermal and zero-point expansion."]}, "run_times": {"this_property": ["HSE06 single point with band energies (36 atoms, 36 k-points, bands at 7 k-points): 31 s on 32 vCPUs (AMD EPYC).", "r²SCAN+rVV10 single point with independent-particle optics (36 atoms, 60 k-points, 153 bands, k·p interpolation between the k-points): 53 s on 16 vCPUs (Intel Xeon).", "r²SCAN+rVV10 single point with independent-particle optics (36 atoms, 60 k-points, 1 k-point for the optics, 52 empty bands): 30 s on 16 vCPUs (Intel Xeon).", "Together these used 39 vCPU-minutes."]}}